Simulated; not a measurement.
{"formula": "KSrVSe4", "space_group": "P2_1/m", "property": "band gap", "method": {"name": "HSE06, without phonons or spin–orbit coupling, but for the values that name the coupling", "program": "dft", "known_error": "We have no test on such crystals, and in our tests on other compounds of early transition metals HSE06 was usually wider than the measured gap, mostly an edge of absorption, by 0.4 to 1.0 eV."}, "notes": ["HSE06's band edges were sought on its k-mesh, at points where the ground state's bands lie at or near their edges, and where its own levels pointed to a narrower gap. So a place that symmetry doesn't fix is usually taken from those bands, and is only rough.", "Coordinates of k are in the reciprocal axes of the conventional cell."], "structure": {"cell": {"a": 6.889, "b": 6.906, "c": 8.99, "beta": 108.12}, "sites": [["K", "2e", 0.2134, 0.25, 0.4257], ["Sr", "2e", 0.2711, 0.25, 0.9545], ["V", "2e", 0.7001, 0.25, 0.802], ["Se", "2e", 0.8788, 0.25, 0.0614], ["Se", "2e", 0.9037, 0.25, 0.6469], ["Se", "4f", 0.4851, 0.5077, 0.7489]], "relaxed_in": "r²SCAN+rVV10", "starting_structure": "a calculated one from the Alexandria database"}, "values": {"band_gap_eV": 1.81, "gap_type": "indirect", "valence_top_at": "near k = (0.27, 0, 0)", "conduction_bottom_at": "Γ", "least_direct_gap_eV": 1.85, "least_direct_gap_at": "Γ", "band_gap_with_spin_orbit_eV": 1.8}, "ground_state": {"method": "r²SCAN+rVV10", "program": "dft", "energy_above_hull_meV_per_atom": 0, "band_gap_eV": 1.18, "magnetic_order": "none"}, "notes_on_the_results": {"notes": ["At their nearest, the two edges' k-points lie 0.26 Å⁻¹ apart.", "The gap with spin–orbit coupling is HSE06's, less the 0.01 eV that the coupling takes from the gap in r²SCAN on this structure."]}, "run_times": {"this_property": ["HSE06 single point with band energies (14 atoms, 36 k-points, bands at 8 k-points): 53 s on 16 vCPUs (Intel Xeon).", "r²SCAN single point, 2 runs (14 atoms): 13 s (24 k-points) and 29 s (96 k-points) on 4 vCPUs (Intel Xeon).", "r²SCAN single point with band energies (14 atoms, 24 k-points, bands at 76 k-points): 16 s on 16 vCPUs (Intel Xeon).", "r²SCAN single point with band energies, 2 runs (14 atoms, 24 k-points): 27 s (bands at 11 k-points) and 51 s (bands at 27 k-points) on 4 vCPUs (Intel Xeon).", "r²SCAN+SOC single point with band energies (14 atoms, 24 k-points, with a search for the band edges over many further k-points): 34 s on 16 vCPUs (Intel Xeon).", "Together these used 35 vCPU-minutes.", "Of these, the runs added for a study of the band edges with spin–orbit coupling (methods run: r²SCAN, r²SCAN+SOC) used 21 vCPU-minutes.", "A calculation may also rest on runs that weren't added for it."]}}